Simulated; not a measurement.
{"formula": "Zr3Rh2Zn", "space_group": "P4/mmm", "property": "orbital make-up of the electronic states", "method": {"name": "r²SCAN, with Löwdin's projections of the states", "program": "our DFT code", "known_error": "In our tests on 61 crystals, our DFT code and VASP agreed within 0.05 eV on a centre and 1 point on a share nine times in ten, but another choice of orbitals often changes a share by 10 to 60% of itself, and typically moves a centre by 0.1 eV, or by 0.3 for an early metal's d and 0.7 for a metal's p."}, "notes": ["Our DFT code projects the states on free atoms' orbitals, made orthogonal by Löwdin's method, and our own script averages over energy, so counts and shares are approximate.", "A shell's centre is the mean energy of the middle 80% of its filled states, over all its element's atoms, and its marks are the means around their 10% and 90% points. Its count includes its share of the bonds, so a formally empty shell has one too.", "In our tests against measurement (in arXiv:1505.05245 and arXiv:2007.11150), r²SCAN put the d states of Zn and Cd 1.6 to 3.2 eV too high.", "Energies are from the Fermi level, and states are counted down to −12 eV, or −17 for Zr 4d and Zn 3d. A shell may have gaps between its marks, so its centre is a mean and needn't be a level. Weight in a distant band can pull a mark far out, and the centre too.", "Densities of states are of both spins, and are converged to about 5%, except beside narrow peaks and in dips. Those at the Fermi level are averaged over about 0.1 eV, so beside a steep edge they take in its tail.", "The rest of the states lies in shells that aren't named, such as most elements' outer s, or in no orbital, as between the atoms. Most metals' empty p shells aren't projected on, so their neighbours' counts and shares take in part of that weight."], "structure": {"cell": {"a": 3.36, "c": 9.491}, "sites": [["Zr", "1a", 0, 0, 0], ["Zr", "2g", 0, 0, 0.3283], ["Rh", "2h", 0.5, 0.5, 0.1658], ["Zn", "1d", 0.5, 0.5, 0.5]], "relaxed_in": "r²SCAN", "starting_structure": "a calculated one from the Alexandria database"}, "values": {"filled_shells": {"Zr 4d": {"electrons_per_atom": 3.1, "centre_eV": -2.59, "lower_mark_eV": -4.8, "upper_mark_eV": -0.5}, "Rh 4d": {"electrons_per_atom": 8.3, "centre_eV": -3.23, "lower_mark_eV": -4.4, "upper_mark_eV": -1.6}, "Zn 3d": {"electrons_per_atom": 9.9, "centre_eV": -7.49, "lower_mark_eV": -7.6, "upper_mark_eV": -7.3}}, "states_at_the_fermi_level_per_eV_per_atom": 0.71, "mean_states_per_eV_per_atom_in_ranges_from_the_fermi_level": {"−1.5 to 0 eV": 0.6, "−0.3 to 0 eV": 0.58, "0 to 0.3 eV": 0.87, "0 to 1.5 eV": 1.08}, "shares_at_the_fermi_level_percent": {"Zr 4d": 59, "Rh 4d": 26, "the rest": 15}, "states_at_the_fermi_level_per_eV_per_atom_of_its_element": {"Zr 4d": 0.84, "Rh 4d": 0.56, "Zn 3d": 0.012}}, "ground_state": {"method": "r²SCAN", "program": "our DFT code", "energy_above_hull_meV_per_atom": 48, "magnetic_order": "none"}, "notes_on_the_results": {"notes": ["Within 1.5 eV of the Fermi level the density of states, per eV and atom and averaged over about 0.1 eV, is highest (1.38) at +1.10 eV. Within 1.5 eV of the Fermi level it is lowest (0.41) at −0.40 eV."]}, "run_times": {"this_property": ["Our DFT code, r²SCAN single point with density of states (6 atoms, 484 k-points, 2,800-point k-mesh for the density of states): 39 s on 4 vCPUs (AMD EPYC)."]}}